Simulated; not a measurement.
{"formula": "Ac6MoO12", "space_group": "R-3", "property": "band gap", "method": {"name": "HSE06, without phonons or spin–orbit coupling, but for the values that name the coupling", "program": "dft", "known_error": "In our tests on 25 oxides of early transition metals to which it gave 2 to 4 eV, HSE06 missed the measured gap, mostly an edge of absorption, by 0.4 eV on average, and was usually too wide."}, "notes": ["HSE06's band edges were sought on its k-mesh, at points where the ground state's bands lie at or near their edges, and where its own levels pointed to a narrower gap. So a place that symmetry doesn't fix is usually taken from those bands, and is only rough.", "The change that spin–orbit coupling makes to the gap is from HSE06 made self-consistent with it.", "Coordinates of k are in the reciprocal axes of the conventional cell."], "structure": {"cell": {"a": 10.632, "c": 10.245}, "sites": [["Ac", "18f", 0.0498, 0.2562, 0.651], ["Mo", "3a", 0, 0, 0], ["O", "18f", 0.0391, 0.1703, 0.8964], ["O", "18f", 0.0404, 0.2288, 0.4061]], "relaxed_in": "r²SCAN", "starting_structure": "a calculated one from the Alexandria database"}, "values": {"band_gap_eV": 3.6, "gap_type": "indirect", "valence_top_at": "near k = (0.46, −0.41, 0.03)", "conduction_bottom_at": "zone-boundary point k = (0.5, 0.5, 0)", "least_direct_gap_eV": 3.63, "least_direct_gap_at": "zone-boundary point k = (0.5, 0.5, 0)", "band_gap_with_spin_orbit_eV": 3.5, "least_direct_gap_with_spin_orbit_eV": 3.53}, "ground_state": {"method": "r²SCAN", "program": "dft", "energy_above_hull_meV_per_atom": 31, "band_gap_eV": 2.65, "band_gap_with_spin_orbit_eV": 2.56, "magnetic_order": "none"}, "run_times": {"this_property": ["HSE06 single point with band energies, 2 runs (19 atoms, 3×3×3 k-mesh): 43 s (bands at 2 k-points) and 48 s (bands at 4 k-points) on 32 vCPUs (Intel Xeon).", "HSE06+SOC single point with band energies (19 atoms, 3×3×3 k-mesh, bands at 2 k-points): 37 min on 32 vCPUs (Intel Xeon).", "Together these used 21 vCPU-hours."]}}